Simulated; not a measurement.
{"film": "amorphous InGaZnO₄ of low density (4.75 g/cm³)", "defect": "one added H", "method": "Plane-wave PAW DFT in VASP 6.6.1, with the potentials In_d, Ga_d_GW, Zn, O and H, at 450 eV, in a periodic amorphous cell of about 72 metal atoms, made self-consistent at the one k-point (¼, ¼, ¼). Each run begins with a rough one in PBEsol, which in a charged cell gives a BRMIX warning, as it starts from neutral atoms. Every run is a single point at a structure that r²SCAN relaxed in our DFT code, in a cell that a learned potential had quenched. A defect's structure is a minimum from a search about one site. It needn't be the lowest there, nor its charge the stable one. The cell has one defect for about 100 O, and a uniform background cancels any charge. Its O are matched to the perfect film's by the least movement, which also names any vacant site, and a distance from the defect is from the nearest of that site and its H. r²SCAN and LAK are meta-GGAs, and HSE06 is a screened hybrid. A quadrupole coupling, as NMR sees it, is C_Q = eQV_zz/h, where V_zz is the largest principal value in size of the electric field gradient at the nucleus, with the atoms at rest and no spin. η is that tensor's asymmetry, from 0 to 1, and near 1 the sign of C_Q means little. Q is 2.85783 for ²H, −25.58 for ¹⁷O, 772 for ¹¹⁵In, 107 for ⁷¹Ga and 122 for ⁶⁷Zn, in mb (Pyykkö, Mol. Phys. 116, 1328, 2018), the last good to 8%. The cores are frozen, so their polarisation is left out. The atoms described are any H, any hydroxyl's O, the nearest metal to any H on metal and, where electrons are trapped, the nearby metal or pair of metals whose spheres gain most s electrons in r²SCAN. Beside an H, those must also match the metals that hold the electrons in our DFT code. If that leaves no O or no metal, the most changed one is added, which is that within 4 Å whose 1s level the defect moves most, up or down. In, Ga and Zn count as bonded to O within 2.65, 2.35 and 2.5 Å, and to H within 2.45, 2.2 and 2.25, and H to O within 1.3.", "film's_making": "The film is modelled by 8 cubic, periodic and stoichiometric cells of 168 atoms, with no surface and no hydrogen of their own. A learned potential cooled each from a melt, at 10 K/ps from 1,900 to 700 K, in a swollen box that it then released, which left it less dense, with wider voids. r²SCAN relaxed the cells to zero pressure, though a cube keeps a shear stress of about 1 GPa, and aged them: it put a vacancy (neutral, and +2) or a proton at each O, or a hydride beside each metal atom, relaxed, undid that and relaxed again, and kept any form that was over 0.04 eV lower with no O–O or metal–metal bond. A wider search can still find lower ones. A sputtered or ALD film isn't made so, and its structure may differ.", "known_errors": "Against PySCF's r²SCAN with all electrons in 11 small molecules, the gradients at In, Ga and Zn were on average 10 to 12% too small with the usual potentials, and 2 to 4% with semicore ones, which free the next s and p shells. With either they were about 4% too small at O, and 3% too large at H. In four cells of amorphous InGaZnO₄, semicore potentials raised In's by 10%, Ga's by 9% and Zn's by 4%. No value here is corrected for that. In five defects' cells with the usual potentials, a cutoff of 600 eV or four k-points moved an element's in r²SCAN by under 1% on average. No larger cell was tried, and no second code has repeated a film.", "lab_check": "Against seven measured couplings of Zn, Ga and O in crystalline oxides and hydroxides, r²SCAN's median miss was 20%, which misses our bar of 15%, LAK's 20% and HSE06's 18%. r²SCAN's were 20 to 26% too small at three Ga, 43% at the one Zn, and up to 17% too large at three O. With semicore potentials, which we tried afterwards, its median miss was 18%. We found none at In or H, or in a film.", "series": "Quadrupole couplings: added H atoms in amorphous InGaZnO₄ of low density (4.75 g/cm³)", "cell": {"name": "cell 2, site 135", "atoms_with_no_defect": "In24 Ga24 Zn24 O96", "side_Å": 13.91, "film's_density_g/cm³": 4.75}, "charge": "+1", "hydrogen_is": "a hydroxyl", "atoms_within_4_Å_of_the_defect_or_described_below,_by_their_numbers_in_this_cell,_xyz_in_Å": "H 168: 0.00 0.00 0.00; O 79: -0.43 -0.16 -0.86; O 129: 1.78 0.07 0.89; Zn 52: 0.26 1.66 -1.67; Zn 55: 0.15 -2.32 -0.58; O 83: 0.13 2.44 0.20; Ga 45: 1.35 1.79 1.42; In 9: -2.64 0.04 -1.13; O 165: -1.23 -1.10 2.63; O 88: 0.89 -2.82 1.14; Zn 48: 3.33 0.59 -0.14; Ga 44: -0.83 0.55 3.29; O 135: -1.67 -2.83 -1.05; In 2: -1.79 2.81 0.90; O 91: 0.80 1.45 3.11; O 78: -2.78 2.08 -0.77; O 148: 1.63 -2.70 -1.70; In 12: 2.70 -1.47 2.01; O 139: -3.60 -0.95 0.46; Ga 32: -0.15 -2.60 2.71; O 104: 2.03 2.28 -2.24; O 80: -2.19 -0.65 -3.04; O 84: -2.05 1.78 2.66; O 95: 1.55 -0.39 -3.55; O 81: -0.42 1.57 -3.56", "nuclei": [{"nucleus": "²H of atom 168", "is": "a hydroxyl's H", "neighbours_(and_how_many_O_each_metal_has)": "nearest O at 0.975 and 1.99 Å; its O has Zn at 2.11 Å (4 O), In at 2.24 Å (5 O), Zn at 2.25 Å (4 O)", "C_Q_MHz": {"r²SCAN": 0.271, "LAK": 0.27, "HSE06": 0.272}, "η": {"r²SCAN": 0.05, "LAK": 0.06, "HSE06": 0.05}}, {"nucleus": "¹⁷O of atom 79", "is": "a hydroxyl's O", "neighbours_(and_how_many_O_each_metal_has)": "Zn at 2.11 Å (4 O), In at 2.24 Å (5 O), Zn at 2.25 Å (4 O); H at 0.975 Å", "from_the_defect_Å": 0.98, "in_the_perfect_film": "Zn at 1.91 Å (4 O), Zn at 1.96 Å (4 O), In at 2.09 Å (5 O)", "moved_from_there_Å": 0.23, "in_the_perfect_film_in_r²SCAN": {"C_Q_MHz": 5.16, "η": 0.18}, "C_Q_MHz": {"r²SCAN": -5.28, "LAK": -5.5, "HSE06": -5.37}, "η": {"r²SCAN": 0.22, "LAK": 0.17, "HSE06": 0.21}}, {"nucleus": "⁶⁷Zn of atom 55", "is": "the most changed metal within 4 Å", "neighbours": "O at 1.90, 1.94, 1.95 and 2.25 Å; nearest metal Ga at 3.06 Å", "from_the_defect_Å": 2.4, "in_the_perfect_film": "O at 1.96, 1.97, 1.99 and 2.10 Å; nearest metal Ga at 3.15 Å", "moved_from_there_Å": 0.41, "in_the_perfect_film_in_r²SCAN": {"C_Q_MHz": -18.0, "η": 0.73}, "C_Q_MHz": {"r²SCAN": 27.7, "LAK": 28.4, "HSE06": 28.4}, "η": {"r²SCAN": 0.41, "LAK": 0.4, "HSE06": 0.42}}], "other_atoms_within_4_Å": {"columns": "the atom (and its neighbours), its distance from the defect in Å, C_Q in MHz in the perfect film in r²SCAN, the same here in r²SCAN, LAK and HSE06, and η here in r²SCAN", "rows": ["O 129 (InGaZn) 1.99 -3.44 -3.11 -2.88 -3.32 0.62", "Zn 52 (4 O) 2.38 35.0 31.4 31.9 31.6 0.24", "O 83 (InGaZn) 2.46 4.90 5.19 4.81 5.36 0.31", "Ga 45 (4 O) 2.65 26.8 20.9 20.9 21.8 0.62", "In 9 (5 O) 2.87 -149 169 167 180 0.99", "O 165 (Ga2Zn) 3.10 5.42 5.19 4.76 5.39 0.69", "O 88 (InGaZn2) 3.17 2.66 2.49 2.24 2.53 0.82", "Zn 48 (4 O) 3.39 34.1 33.7 34.1 -34.3 0.96", "Ga 44 (4 O) 3.44 -11.3 -10.5 -10.5 -10.9 0.90", "O 135 (GaZn2) 3.45 4.53 4.82 4.48 4.93 0.41", "In 2 (4 O) 3.45 126 156 152 165 0.57", "O 91 (InGa2) 3.52 5.43 5.60 5.24 5.79 0.70", "O 78 (In3) 3.56 4.87 4.78 4.32 5.06 0.24", "O 148 (InGaZn) 3.59 4.38 4.27 3.78 4.55 0.58", "In 12 (6 O) 3.67 -282 -252 -250 -266 0.64", "O 139 (InZn3) 3.75 -2.26 -2.57 -2.41 -2.77 0.46", "Ga 32 (4 O) 3.76 12.5 13.0 13.1 13.6 0.63", "O 104 (GaZn2) 3.78 4.50 4.10 3.96 4.20 0.45", "O 80 (InGa2) 3.80 4.02 4.56 4.27 4.69 0.49", "O 84 (InGaZn) 3.80 4.37 4.47 4.16 4.62 0.69", "O 95 (Ga3, was Ga2Zn) 3.89 -5.43 -5.06 -4.81 -5.22 0.95", "O 81 (Ga2Zn) 3.92 5.20 5.49 5.20 5.59 0.51"]}, "run_times": ["r²SCAN ground state, with core levels and field gradients, in VASP, 2 runs (168 to 169 atoms): 542 to 591 s each on 16 vCPUs (Intel Xeon).", "LAK ground state, with core levels and field gradients, in VASP (169 atoms): 1,196 s on 16 vCPUs (AMD EPYC).", "HSE06 ground state, with core levels and field gradients, in VASP (169 atoms): 4,146 s on 16 vCPUs (AMD EPYC)."]}